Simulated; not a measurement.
{"material": "P3₁21 GeO₂(10-11) on Pm-3m NiAl(110)", "what": "A dielectric film's permittivity, and the inverse capacitance of its ideal interface, calculated in r²SCAN+rVV10", "check_against_measurements": "The interface capacitance from this method failed its check against measurements, so it is only an ideal, abrupt interface's and shouldn't be taken for a real device's. On six measured capacitors it did worse than guessing, being about 60 m²/F too low for two of amorphous Al₂O₃, for which sapphire stood in, and from 7 too low to 9 too high for the others. The permittivities were far better than guessing, but also missed the bars that were set beforehand: the static one through a few crystals with soft modes, and the electronic one narrowly.", "cell": {"method": "Both lattices are from r²SCAN+rVV10 in VASP, and the electrode is strained to fit the film. This is the pair's smallest fit, whose faces needn't be those that would grow. The learned potential PET-MAD, with D3's dispersion, relaxed 32 placings and chose the endings and how the two lie. r²SCAN+rVV10 in our DFT code then relaxed the stack to 0.01 eV/Å, within any symmetry that it nearly had, and with the electrode's last 3 Å held where that potential left it. The DFT runs have no spin. It wasn't searched for unstable modes, and nothing tests whether the two would react.", "film": {"bulk_lattice_lengths_A": [4.927, 4.927, 5.651], "atoms": 126, "thickness_between_outer_atoms_A": 23.0, "plane_at_the_interface_before_relaxing": "2 O"}, "electrode": {"bulk_lattice_lengths_A": [2.857, 2.857, 2.857], "atoms": 60, "thickness_between_outer_atoms_A": 8.4, "plane_at_the_interface_before_relaxing": "6 Ni and 6 Al", "strain_in_the_plane": "+1.2% and −0.4%"}, "shortest_distance_across": "1.79 Å, from the electrode's Al to the film's O"}, "with_frozen_ions": {"method": "r²SCAN+rVV10, with electrons and then holes drawn in by a charged sheet over the film. The ions are frozen.", "program": "our DFT code", "no_value": "The gate changed the filling of the film's own levels by more than our limit, which is 2% of the added carriers, with both electrons and holes. That says nothing of a real stack's leakage, since this functional's gaps are too narrow and the levels may belong to the film's cut faces."}, "bulk_crystal": {"method": "The dielectric response of the film's bulk crystal in r²SCAN+rVV10, along the film's normal, at 0 K and in a fixed cell", "program": "our DFT code", "known_error": "Against measurements, the electronic value was 5% too high on average (41 crystals). The static one was a median of 5% off (43), but up to 60% too high where a mode is soft, and over three times too high in rutile.", "pressure_at_this_lattice_GPa": -0.1, "static_permittivity": 6.07, "electronic_permittivity": 3.02}, "structure": {"about": "As relaxed above. The first 126 atoms are the film's.", "cell_in_the_plane_A": [[4.927, 0.0], [0.0, 14.162]], "symbols": "O O Ge O Ge O Ge O O O O Ge O Ge O Ge O O O O Ge O Ge O Ge O O O O Ge O Ge O Ge O O O O Ge O Ge O Ge O O O O Ge O Ge O Ge O O O O Ge O Ge O Ge O O O O Ge O Ge O Ge O O O O Ge O Ge O Ge O O O O Ge O Ge O Ge O O O O Ge O Ge O Ge O O O O Ge O Ge O Ge O O O O Ge O Ge O Ge O O O O Ge O Ge O Ge O O Ni Al Ni Al Ni Al Ni Al Ni Al Ni Al Ni Al Ni Al Ni Al Ni Al Ni Al Ni Al Ni Al Ni Al Ni Al Ni Al Ni Al Ni Al Ni Al Ni Al Ni Al Ni Al Ni Al Ni Al Ni Al Ni Al Ni Al Ni Al Ni Al Ni Al", "positions_A": "1.56 6.49 38.44; 1.95 1.54 37.88; 3.87 4.60 36.55; 4.71 3.30 37.31; 3.03 0.19 37.41; 2.20 4.29 36.69; 1.38 2.75 36.83; 4.32 6.22 36.39; 3.71 0.95 35.88; 1.30 2.28 35.12; 4.16 4.22 34.57; 3.49 0.29 34.32; 1.89 5.83 34.09; 0.21 2.80 33.90; 4.40 7.04 33.58; 3.50 5.57 33.52; 4.08 1.58 33.26; 1.13 3.37 32.54; 3.61 4.89 31.91; 1.68 6.72 31.12; 1.01 2.77 30.90; 1.84 1.24 30.68; 2.64 5.38 30.54; 4.31 2.50 30.38; 3.49 0.96 30.18; 1.64 4.08 29.94; 3.70 5.78 29.22; 3.67 0.44 28.51; 1.68 2.20 27.71; 3.52 5.29 27.54; 4.33 3.77 27.25; 2.67 0.86 27.16; 1.87 5.04 27.04; 1.06 3.52 26.77; 4.14 6.62 26.60; 3.70 1.25 25.81; 1.24 3.01 25.10; 4.17 4.75 24.30; 3.50 0.79 24.14; 1.89 6.34 23.88; 0.23 3.41 23.74; 1.84 0.54 23.65; 3.54 6.09 23.39; 4.14 2.10 23.19; 1.29 3.79 22.41; 3.73 5.65 21.71; 4.25 0.24 20.69; 1.10 3.33 20.73; 1.91 1.82 20.35; 2.64 6.05 20.42; 4.36 3.10 20.29; 3.57 1.60 19.85; 1.73 4.68 19.83; 3.53 6.57 19.01; 3.70 1.28 18.15; 1.58 2.95 17.09; 3.26 5.83 17.45; 4.18 4.36 17.38; 2.68 1.65 16.78; 1.62 5.72 16.93; 0.67 4.31 16.27; 1.66 0.25 16.36; 3.86 1.47 15.42; 4.03 13.57 38.44; 4.41 8.61 37.88; 1.41 11.68 36.56; 2.24 10.38 37.32; 0.56 7.26 37.41; 4.67 11.37 36.70; 3.84 9.83 36.84; 1.86 13.30 36.39; 1.25 8.03 35.88; 3.76 9.36 35.12; 1.70 11.30 34.57; 1.03 7.37 34.31; 4.35 12.92 34.09; 2.67 9.88 33.91; 1.93 14.12 33.58; 1.04 12.65 33.52; 1.62 8.66 33.26; 3.59 10.45 32.55; 1.14 11.97 31.92; 4.13 13.80 31.12; 3.48 9.85 30.90; 4.31 8.32 30.69; 0.17 12.46 30.55; 1.84 9.58 30.38; 1.03 8.04 30.18; 4.11 11.16 29.94; 1.24 12.87 29.23; 1.20 7.51 28.52; 4.13 9.27 27.72; 1.05 12.38 27.56; 1.86 10.86 27.27; 0.20 7.94 27.16; 4.32 12.13 27.07; 3.51 10.61 26.79; 1.66 13.71 26.60; 1.25 8.35 25.84; 3.69 10.14 25.12; 1.64 11.86 24.31; 1.08 7.86 24.16; 4.30 13.43 23.80; 2.65 10.54 23.78; 4.35 7.61 23.70; 1.03 13.18 23.34; 1.68 9.20 23.22; 3.67 10.96 22.43; 1.27 12.69 21.68; 1.60 7.33 21.00; 3.49 10.45 20.77; 4.28 8.90 20.55; 0.32 13.02 20.26; 1.85 10.17 20.23; 0.99 8.65 20.04; 4.20 11.70 19.81; 1.53 13.26 19.00; 1.08 8.11 18.38; 4.06 9.88 17.32; 1.23 12.99 17.30; 2.07 11.70 16.35; 0.11 8.47 16.99; 4.45 12.66 17.19; 3.91 11.27 16.18; 3.97 7.13 16.37; 1.15 8.65 15.60; 4.62 4.68 6.14; 2.16 4.68 6.00; 1.34 3.50 8.11; 0.51 5.86 8.05; 4.64 4.70 10.07; 2.18 4.69 10.10; 1.36 3.48 12.10; 0.56 5.86 12.09; 4.79 4.64 14.11; 2.29 4.71 14.01; 1.34 7.04 6.14; 3.80 7.04 6.00; 2.98 5.86 8.11; 2.16 8.22 8.05; 1.35 7.06 10.06; 3.82 7.06 10.09; 3.05 5.93 12.09; 2.15 8.24 12.08; 1.42 7.01 13.98; 3.85 6.98 14.36; 4.62 11.76 6.14; 2.16 11.76 6.00; 1.34 10.58 8.11; 0.51 12.94 8.05; 4.62 11.76 10.04; 2.15 11.76 10.12; 1.32 10.62 12.20; 0.46 12.94 12.11; 4.46 11.71 14.05; 1.97 11.82 14.32; 2.98 9.40 6.14; 0.52 9.40 6.00; 4.62 8.22 8.11; 3.80 10.58 8.05; 2.98 9.39 10.07; 0.52 9.41 10.12; 4.61 8.20 12.19; 3.79 10.60 12.02; 3.03 9.48 13.92; 0.51 9.42 14.11; 1.34 14.12 6.14; 3.80 14.12 6.00; 2.98 12.94 8.11; 2.16 1.14 8.05; 1.30 14.11 10.08; 3.77 14.10 10.11; 2.92 12.92 12.21; 2.11 1.10 12.05; 1.30 14.15 14.01; 3.79 14.13 14.18; 2.98 2.32 6.14; 0.52 2.32 6.00; 4.62 1.14 8.11; 3.80 3.50 8.05; 2.96 2.33 10.07; 0.50 2.31 10.09; 4.56 1.12 12.11; 3.84 3.53 12.07; 2.83 2.37 13.90; 0.39 2.30 14.12"}, "run_times": ["structure search with the learned potential PET-MAD and D3 (186 atoms): 466 s on 16 vCPUs (AMD EPYC).", "r²SCAN+rVV10 relaxation of the stack in our DFT code (186 atoms): 789 s on 32 vCPUs (AMD EPYC).", "r²SCAN+rVV10 gating of the stack with frozen ions in our DFT code, 2 runs (186 atoms): 478 to 629 s each on 32 vCPUs (AMD EPYC).", "r²SCAN+rVV10 dielectric response of the bulk crystal in our DFT code (9 atoms): 50 s on 16 vCPUs (AMD EPYC)."]}